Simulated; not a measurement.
{"series": "Ions by the loss of I from RuI2(CO)ₙ, in the gas", "what_changes": "the number of CO ligands, n", "about": "These values are gathered from the members' own records, and the series may have further members that aren't given here. A pair of members is compared in the methods that have both. The methods disagree on it if two put it in opposite orders, each by more than any stated margin, and it's otherwise too close to tell if one is within that margin. Signs are counted likewise. A percentage is null where the mean size is within the margin. Agreement between methods doesn't show that they're right.", "quantities": [{"quantity": "the threshold at 0 K of dissociative attachment, with the electron on what is lost, in eV", "methods_and_checks": ["A threshold is the least energy that an electron has to bring for the parts at rest, with no barrier or resonance calculated, and a negative one means that the step gives out energy. Single points in PySCF, in a triple-zeta basis with diffuse functions (quadruple zeta for CCSD(T)), on ωB97X-D3(BJ) structures, with a shared spin–orbit shift and, unless the value is vertical, zero-point energy. A member may never have been made. Each ion has the lowest form that any start reached. Other isomers weren't searched for, and may lie lower. Thresholds of attachment aren't checked against measurements."], "members": [{"member": "e⁻ + RuI2 → RuI + I⁻", "ωB97M-V": -0.46, "PBE0-D3(BJ)": -0.13, "r²SCAN-D4": -0.02, "B2GP-PLYP-D3(BJ)": -0.19, "CCSD(T)": -0.2}, {"member": "e⁻ + RuI2(CO) → RuI(CO) + I⁻", "note": "The methods disagree on the spin of RuI(CO): the doublet is lower in B2GP-PLYP-D3(BJ), by up to 0.02 eV. The relaxed RuI(CO) is taken as the quartet in every method.", "ωB97M-V": -0.64, "PBE0-D3(BJ)": -0.45, "r²SCAN-D4": -0.29, "B2GP-PLYP-D3(BJ)": -0.39, "CCSD(T)": -0.55}, {"member": "e⁻ + RuI2(CO)2 → RuI(CO)2 + I⁻", "ωB97M-V": -1.02, "PBE0-D3(BJ)": -0.84, "r²SCAN-D4": -0.78, "B2GP-PLYP-D3(BJ)": -0.65, "CCSD(T)": -0.85}, {"member": "e⁻ + RuI2(CO)3 → RuI(CO)3 + I⁻", "ωB97M-V": -1.07, "PBE0-D3(BJ)": -0.95, "r²SCAN-D4": -0.95, "B2GP-PLYP-D3(BJ)": -0.74}, {"member": "e⁻ + RuI2(CO)4 → RuI(CO)4 + I⁻", "ωB97M-V": -0.76, "PBE0-D3(BJ)": -0.82, "r²SCAN-D4": -0.94, "B2GP-PLYP-D3(BJ)": -0.67}], "agreement": {"margin": 0.05, "all methods": {"on_each_member's_sign": {"agree": 4, "disagree": 0, "too_close_to_tell": 1}, "on_each_pair's_order": {"agree": 7, "disagree": 1, "too_close_to_tell": 2}}, "PBE0-D3(BJ) against ωB97M-V": {"on_each_member's_sign": {"agree": 5, "disagree": 0}, "on_each_pair's_order": {"agree": 8, "disagree": 0, "too_close_to_tell": 2}, "mean_difference": 0.152, "mean_absolute_difference_as_percent_of_the_mean_size": 22.3, "mean_absolute_difference_in_changes_between_members_as_percent_of_their_mean_size": 53.1}, "r²SCAN-D4 against ωB97M-V": {"on_each_member's_sign": {"agree": 4, "disagree": 0, "too_close_to_tell": 1}, "on_each_pair's_order": {"agree": 7, "disagree": 1, "too_close_to_tell": 2}, "mean_difference": 0.194, "mean_absolute_difference_as_percent_of_the_mean_size": 33.7, "mean_absolute_difference_in_changes_between_members_as_percent_of_their_mean_size": 91.9}, "B2GP-PLYP-D3(BJ) against ωB97M-V": {"on_each_member's_sign": {"agree": 5, "disagree": 0}, "on_each_pair's_order": {"agree": 8, "disagree": 0, "too_close_to_tell": 2}, "mean_difference": 0.262, "mean_absolute_difference_as_percent_of_the_mean_size": 33.2, "mean_absolute_difference_in_changes_between_members_as_percent_of_their_mean_size": 40.0}, "CCSD(T) against ωB97M-V": {"on_each_member's_sign": {"agree": 3, "disagree": 0}, "on_each_pair's_order": {"agree": 3, "disagree": 0}, "mean_difference": 0.173, "mean_absolute_difference_as_percent_of_the_mean_size": 24.5, "mean_absolute_difference_in_changes_between_members_as_percent_of_their_mean_size": 30.4}}}, {"quantity": "the threshold at 0 K of dissociative ionisation, in eV", "methods_and_checks": ["A threshold is the least energy that an electron has to bring for the parts at rest, with no barrier or resonance calculated, and a negative one means that the step gives out energy. Single points in PySCF, in a triple-zeta basis with diffuse functions (quadruple zeta for CCSD(T)), on ωB97X-D3(BJ) structures, with a shared spin–orbit shift and, unless the value is vertical, zero-point energy. A member may never have been made. Each ion has the lowest form that any start reached. Other isomers weren't searched for, and may lie lower. The check that follows covers only the members that are marked as within it. On 16 measured thresholds of dissociative ionisation (of halomethanes, three hydrides and three carbonyls), ωB97M-V is off by a mean of 0.25 eV (2.1%), which passes the limit of 3% that was set beforehand, as do its trends."], "members": [{"member": "e⁻ + RuI2 → RuI⁺ + I + 2 e⁻", "note": "The spin–orbit shift, which is only rough for a transition metal's ions, is 0.30 eV for this value.", "ωB97M-V": 10.45, "PBE0-D3(BJ)": 10.58, "r²SCAN-D4": 10.65, "B2GP-PLYP-D3(BJ)": 10.51, "CCSD(T)": 10.51}, {"member": "e⁻ + RuI2(CO) → RuI(CO)⁺ + I + 2 e⁻", "note": "The spin–orbit shift, which is only rough for a transition metal's ions, is 0.30 eV for this value.", "ωB97M-V": 10.38, "PBE0-D3(BJ)": 10.62, "r²SCAN-D4": 10.72, "B2GP-PLYP-D3(BJ)": 10.6, "CCSD(T)": 10.49}, {"member": "e⁻ + RuI2(CO)2 → RuI(CO)2⁺ + I + 2 e⁻", "ωB97M-V": 10.25, "PBE0-D3(BJ)": 10.54, "r²SCAN-D4": 10.63, "B2GP-PLYP-D3(BJ)": 10.58, "CCSD(T)": 10.39}, {"member": "e⁻ + RuI2(CO)3 → RuI(CO)3⁺ + I + 2 e⁻", "ωB97M-V": 9.81, "PBE0-D3(BJ)": 9.88, "r²SCAN-D4": 9.81, "B2GP-PLYP-D3(BJ)": 9.96}, {"member": "e⁻ + RuI2(CO)4 → RuI(CO)4⁺ + I + 2 e⁻", "note": "The spin–orbit shift, which is only rough for a transition metal's ions, is 0.31 eV for this value.", "ωB97M-V": 9.62, "PBE0-D3(BJ)": 9.68, "r²SCAN-D4": 9.67, "B2GP-PLYP-D3(BJ)": 9.76}], "agreement": {"margin": 0.05, "all methods": {"on_each_member's_sign": {"agree": 5, "disagree": 0}, "on_each_pair's_order": {"agree": 7, "disagree": 2, "too_close_to_tell": 1}}, "PBE0-D3(BJ) against ωB97M-V": {"on_each_member's_sign": {"agree": 5, "disagree": 0}, "on_each_pair's_order": {"agree": 8, "disagree": 0, "too_close_to_tell": 2}, "mean_difference": 0.158, "mean_absolute_difference_as_percent_of_the_mean_size": 1.6, "mean_absolute_difference_in_changes_between_members_as_percent_of_their_mean_size": 28.3}, "r²SCAN-D4 against ωB97M-V": {"on_each_member's_sign": {"agree": 5, "disagree": 0}, "on_each_pair's_order": {"agree": 8, "disagree": 1, "too_close_to_tell": 1}, "mean_difference": 0.194, "mean_absolute_difference_as_percent_of_the_mean_size": 1.9, "mean_absolute_difference_in_changes_between_members_as_percent_of_their_mean_size": 47.1}, "B2GP-PLYP-D3(BJ) against ωB97M-V": {"on_each_member's_sign": {"agree": 5, "disagree": 0}, "on_each_pair's_order": {"agree": 7, "disagree": 2, "too_close_to_tell": 1}, "mean_difference": 0.18, "mean_absolute_difference_as_percent_of_the_mean_size": 1.8, "mean_absolute_difference_in_changes_between_members_as_percent_of_their_mean_size": 27.8}, "CCSD(T) against ωB97M-V": {"on_each_member's_sign": {"agree": 3, "disagree": 0}, "on_each_pair's_order": {"agree": 2, "disagree": 0, "too_close_to_tell": 1}, "mean_difference": 0.103, "mean_absolute_difference_as_percent_of_the_mean_size": 1.0, "mean_absolute_difference_in_changes_between_members_as_percent_of_their_mean_size": 40.0}}}, {"quantity": "the threshold at 0 K of dissociative attachment, with the electron on what remains, in eV", "methods_and_checks": ["A threshold is the least energy that an electron has to bring for the parts at rest, with no barrier or resonance calculated, and a negative one means that the step gives out energy. Single points in PySCF, in a triple-zeta basis with diffuse functions (quadruple zeta for CCSD(T)), on ωB97X-D3(BJ) structures, with a shared spin–orbit shift and, unless the value is vertical, zero-point energy. A member may never have been made. Each ion has the lowest form that any start reached. Other isomers weren't searched for, and may lie lower. Thresholds of attachment aren't checked against measurements."], "members": [{"member": "e⁻ + RuI2 → RuI⁻ + I", "ωB97M-V": 1.01, "PBE0-D3(BJ)": 1.28, "r²SCAN-D4": 1.33, "B2GP-PLYP-D3(BJ)": 1.17, "CCSD(T)": 1.07}, {"member": "e⁻ + RuI2(CO) → RuI(CO)⁻ + I", "ωB97M-V": -0.3, "PBE0-D3(BJ)": -0.08, "r²SCAN-D4": 0.0, "B2GP-PLYP-D3(BJ)": -0.31, "CCSD(T)": -0.28}, {"member": "e⁻ + RuI2(CO)2 → RuI(CO)2⁻ + I", "ωB97M-V": -0.7, "PBE0-D3(BJ)": -0.53, "r²SCAN-D4": -0.53, "B2GP-PLYP-D3(BJ)": -0.91, "CCSD(T)": -0.89}, {"member": "e⁻ + RuI2(CO)3 → RuI(CO)3⁻ + I", "ωB97M-V": -0.79, "PBE0-D3(BJ)": -0.82, "r²SCAN-D4": -0.97, "B2GP-PLYP-D3(BJ)": -1.11}, {"member": "e⁻ + RuI2(CO)4 → RuI(CO)4⁻ + I", "ωB97M-V": -0.52, "PBE0-D3(BJ)": -0.65, "r²SCAN-D4": -0.83, "B2GP-PLYP-D3(BJ)": -0.84}], "agreement": {"margin": 0.05, "all methods": {"on_each_member's_sign": {"agree": 4, "disagree": 0, "too_close_to_tell": 1}, "on_each_pair's_order": {"agree": 9, "disagree": 1}}, "PBE0-D3(BJ) against ωB97M-V": {"on_each_member's_sign": {"agree": 5, "disagree": 0}, "on_each_pair's_order": {"agree": 9, "disagree": 1}, "mean_difference": 0.1, "mean_absolute_difference_as_percent_of_the_mean_size": 24.7, "mean_absolute_difference_in_changes_between_members_as_percent_of_their_mean_size": 26.2}, "r²SCAN-D4 against ωB97M-V": {"on_each_member's_sign": {"agree": 4, "disagree": 0, "too_close_to_tell": 1}, "on_each_pair's_order": {"agree": 9, "disagree": 1}, "mean_difference": 0.06, "mean_absolute_difference_as_percent_of_the_mean_size": 38.6, "mean_absolute_difference_in_changes_between_members_as_percent_of_their_mean_size": 43.5}, "B2GP-PLYP-D3(BJ) against ωB97M-V": {"on_each_member's_sign": {"agree": 5, "disagree": 0}, "on_each_pair's_order": {"agree": 10, "disagree": 0}, "mean_difference": -0.14, "mean_absolute_difference_as_percent_of_the_mean_size": 30.7, "mean_absolute_difference_in_changes_between_members_as_percent_of_their_mean_size": 31.7}, "CCSD(T) against ωB97M-V": {"on_each_member's_sign": {"agree": 3, "disagree": 0}, "on_each_pair's_order": {"agree": 3, "disagree": 0}, "mean_difference": -0.0367, "mean_absolute_difference_as_percent_of_the_mean_size": 13.4, "mean_absolute_difference_in_changes_between_members_as_percent_of_their_mean_size": 14.6}}}]}